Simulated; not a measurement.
{"formula": "Ca2NiRhGe2", "space_group": "P-4m2", "property": "Bader charges", "method": {"name": "r²SCAN, with Bader's analysis of the density", "program": "our DFT code", "known_error": "In our tests on over 100 crystals, our DFT code's and VASP's mean charges of an element differed by 0.01 e in the median, and by about 0.3 e at most, in perchlorates, where our DFT code's match a calculation with all the electrons."}, "notes": ["A Bader charge is not an oxidation state: in a salt it's usually smaller, and in an alloy it also counts how the atoms share the space.", "Our own script averages the atoms' charges, and gives any maximum of the density on a bond between two like atoms of a non-metal or metalloid to those atoms.", "Electrons between the atoms, as in an electride, count as an atom's unless the density has a maximum there."], "caution": "The crystal's structure or ground state is in some doubt; see the notes after the results.", "structure": {"cell": {"a": 4.167, "c": 6.806}, "sites": [["Ca", "2g", 0, 0.5, 0.3227], ["Ni", "1a", 0, 0, 0], ["Rh", "1b", 0.5, 0.5, 0], ["Ge", "2g", 0, 0.5, 0.8044]], "relaxed_in": "r²SCAN", "starting_structure": "a calculated one from the Open Quantum Materials Database"}, "values": {"mean_charges_e": {"Ca": 1.33, "Ni": -0.25, "Rh": -0.81, "Ge": -0.8}, "mean_basin_volumes_Å3": {"Ca": 14.8, "Ni": 14.6, "Rh": 19.7, "Ge": 27.1}}, "ground_state": {"method": "r²SCAN", "program": "our DFT code", "energy_above_hull_meV_per_atom": 52, "magnetic_order": "ferromagnetic", "kind_of_order_is_decided_in_this_method": false}, "notes_on_the_results": {"notes": ["The remaining notes are on the crystal's structure and ground state.", "The magnetic order is undecided, since the lowest states are too close to rank with confidence. DFT often gives a metal weak moments that the real one lacks, so this one's may not be real."]}, "run_times": {"this_property": ["Our DFT code, r²SCAN single point with Bader charges (6 atoms, 784 k-points, spin-polarised): 98 s on 4 vCPUs (AMD EPYC)."]}}